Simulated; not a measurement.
{"formula": "MgPTe3", "space_group": "C2/m", "property": "one free layer's structure and bands, and the energy to peel it off the crystal", "method": {"name": "r²SCAN+rVV10, with HSE06 for the gap that is marked so", "program": "dft", "known_error": "In our tests its exfoliation energies lay within the wide scatter of measurements for three crystals and 35% under the one measurement for a fourth, the gaps of 11 monolayers were on average a fifth narrower than tunnelling spectra give on a substrate (which itself narrows them), and the ionisation energies of three dichalcogenides were within 0.15 eV of the usual values on a substrate, so that with the narrow gaps their affinities came out 0.4 to 0.6 eV too large, while wide-gap BN's ionisation energy was 1.5 eV too small. Those tests were all without HSE06."}, "notes": ["The layer's other figures leave out spin–orbit coupling.", "The shortest contact between the crystal's layers is Te–Te.", "The layer was relaxed with about 14 Å of vacuum between its images, keeping its symmetry, and wasn't tested for distortions or unstable vibrations. Its cell is converged to about 0.3% by its stress, with any steps made between relaxations in fixed cells.", "The space group and the ground state are the bulk crystal's, as are the sizes of the errors in the later notes, though their warnings about the method hold for the layer too.", "The remaining notes are on the crystal's structure and ground state.", "Without spin–orbit coupling, a narrow gap in r²SCAN+rVV10 of a compound of Sb, Te, Hg or Tl can be too wide as well as too narrow."], "caution": "Some of these results are doubtful; see the notes after them.", "values": {"exfoliation_energy_meV_per_Å2": 15.4, "exfoliation_energy_meV_per_atom": 65, "exfoliation_energy_from_a_better_stacking_meV_per_Å2": 16.2, "layer_band_gap_eV": 1.26, "layer_gap_is_direct": true, "layer_valence_top_at": "K", "layer_conduction_bottom_at": "K", "layer_band_gap_hse06_eV": 1.68, "layer_band_gap_with_spin_orbit_eV": 1.26, "layer_ionisation_energy_eV": 5.54, "layer_electron_affinity_eV": 4.28, "layer_magnetic_order": "none", "layer_thickness_between_outermost_nuclei_Å": 3.68, "layer_strain_when_freed_percent": 0.0, "layer_spacing_in_the_crystal_Å": 7.28, "shortest_contact_between_layers_Å": 4.25}, "structure": {"free_layer": {"layer_group_in_its_standard_setting": "p-31m", "cell": {"a": 6.958, "b": 6.958, "gamma": 120.0}, "columns": ["element", "x", "y", "height_Å"], "atoms": [["Mg", 0.3333, 0.6667, 0.0], ["Mg", 0.6667, 0.3333, 0.0], ["P", 0.0, 0.0, -1.126], ["P", 0.0, 0.0, 1.126], ["Te", 0.0, 0.3356, -1.842], ["Te", 0.3356, 0.0, -1.842], ["Te", 0.6644, 0.6644, -1.842], ["Te", 0.0, 0.6644, 1.842], ["Te", 0.3356, 0.3356, 1.842], ["Te", 0.6644, 0.0, 1.842]], "relaxed_in": "r²SCAN+rVV10"}, "bulk_crystal": {"cell": {"a": 6.957, "b": 12.052, "c": 7.622, "beta": 107.27}, "sites": [["Mg", "4g", 0, 0.1668, 0], ["P", "4i", 0.4499, 0, 0.8452], ["Te", "4i", 0.2465, 0, 0.2532], ["Te", "8j", 0.2501, 0.3322, 0.2536]], "relaxed_in": "r²SCAN+rVV10", "starting_structure": "a guess, made by putting other elements into another crystal's structure, and relaxing or resizing it with learned potentials"}}, "ground_state": {"method": "r²SCAN+rVV10", "program": "dft", "energy_above_hull_meV_per_atom": 52, "magnetic_order": "none"}, "notes_on_the_results": {"notes": ["By an estimate from runs of rigid layers, the crystal would gain 0.8 meV/Å² by sliding its layers to another stacking.", "Where the edges lie is less sure than the gap, since other valleys may come close.", "In HSE06, by the DFT code, at the same positions and without spin–orbit coupling, the layer's gap is 1.68 eV, direct or nearly so. The crystal's gap in HSE06 is 1.48 eV.", "In the DFT code's r²SCAN+rVV10, the layer's gap is 1.26 eV with spin–orbit coupling and 1.26 eV without."]}, "run_times": {"this_property": ["r²SCAN+rVV10 single point, 10 runs (10 atoms): from 7 s (16 k-points, cell with vacuum) to 23 s (4×4×4 k-mesh) on 4 vCPUs (AMD EPYC), summing to 2.8 min.", "r²SCAN+rVV10 relaxation in a fixed cell (10 atoms, 16 k-points, cell with vacuum, 5 steps): 17 s on 4 vCPUs (AMD EPYC).", "r²SCAN+rVV10 single point with band energies, 3 runs (10 atoms, cell with vacuum): from 7 s (12 k-points, bands at 19 k-points) to 13 s (16 k-points, bands at 29 k-points) on 16 vCPUs (AMD EPYC), summing to 31 s.", "r²SCAN+rVV10 single point with band energies (10 atoms, 16 k-points, bands at 18 k-points, cell with vacuum): 23 s on 4 vCPUs (AMD EPYC).", "HSE06 single point with band energies (10 atoms, 32 k-points, bands at 2 k-points, cell with vacuum): 47 s on 32 vCPUs (AMD EPYC).", "HSE06 single point with band energies (10 atoms, 4×4×4 k-mesh, bands at 4 k-points): 49 s on 16 vCPUs (AMD EPYC).", "r²SCAN+rVV10+SOC single point with band energies (10 atoms, 12 k-points, bands at 8 k-points, cell with vacuum): 14 s on 16 vCPUs (AMD EPYC).", "Together these used 64 vCPU-minutes."]}}